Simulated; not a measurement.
{"formula": "Cs5BiMo4O16", "space_group": "C2/c", "property": "point defect", "of": {"defect": "interstitial H"}, "method": {"name": "HSE06 supercell at one k-point, with the atoms held where r²SCAN left them after a search in PBEsol, and corrected for its size", "program": "VASP 6.6.1, with our DFT code for the band gap and the permittivities, and pydefect 0.10.1 for the correction"}, "notes": ["Charges from +1 to −1 were calculated, in a supercell of 104 atoms whose images lie 11.0 Å apart. There, at one mean-value k-point, away from Γ, VASP relaxed eleven defect structures with PBEsol, and then, with r²SCAN, the best at each charge that the defect held. A relaxation stops, often at its first step in the second functional, once it is predicted to gain under 4 meV more in the first or 8 meV in the second, and that gain is counted. One that runs out of steps may have up to 50 meV left. The size correction (after Kumagai and Oba) uses a static permittivity of 7.6 to 14.1 by axis.", "Only its likeliest places were calculated, so a lower one may have been missed. Only the nearest neighbours are listed, so longer bonds may be left out.", "In such a compound of Bi and Mo, HSE06's gap may be too wide as well as too narrow, and the levels' depths err with it.", "The remaining notes are on the crystal's structure and ground state.", "With spin–orbit coupling a gap in r²SCAN is usually too narrow, so it needn't be nearer the real one than the gap without."], "caution": "The crystal's structure or ground state is in some doubt; see the notes after the results.", "structure": {"cell": {"a": 8.393, "b": 25.449, "c": 10.475, "beta": 109.98}, "sites": [["Cs", "4e", 0, 0.0606, 0.25], ["Cs", "8f", 0.1106, 0.4405, 0.9434], ["Cs", "8f", 0.121, 0.1879, 0.948], ["Bi", "4e", 0, 0.3043, 0.25], ["Mo", "8f", 0.2094, 0.3122, 0.6386], ["Mo", "8f", 0.2247, 0.0725, 0.6468], ["O", "8f", 0.0027, 0.0753, 0.5799], ["O", "8f", 0.0268, 0.31, 0.4829], ["O", "8f", 0.1084, 0.1792, 0.4024], ["O", "8f", 0.1918, 0.363, 0.7453], ["O", "8f", 0.1893, 0.3658, 0.2648], ["O", "8f", 0.1996, 0.4388, 0.4862], ["O", "8f", 0.2119, 0.4809, 0.2419], ["O", "8f", 0.2284, 0.2511, 0.727]], "relaxed_in": "r²SCAN", "starting_structure": "a calculated one from the Materials Project"}, "values": {"host_band_gap_eV": 4.87, "stable_charges": [1, -1], "transition_levels": [{"charges": "+1/-1", "above_valence_band_eV": 3.81, "below_conduction_band_eV": 1.06}]}, "ground_state": {"method": "r²SCAN", "program": "our DFT code", "energy_above_hull_meV_per_atom": 0, "magnetic_order": "none"}, "notes_on_the_results": {"notes": ["VASP then ran HSE06 on three of the defect's structures and on the perfect cell, with the atoms held. Those are the states that were stable in r²SCAN or might become so, and the hybrid hasn't tested any other charge. The valence-band top is the perfect cell's highest level, moved by r²SCAN's step from its k-point to the true top, and the gap of 4.9 eV is HSE06's by our DFT code. These values leave out spin–orbit coupling, which narrows the ground state's gap by 0.45 eV.", "As the Fermi level rises through the gap, the defect's charge goes from +1 to −1. (+1/−1) lies 3.81 eV above the valence-band top and 1.06 eV below the conduction-band bottom. It takes more than one electron at once (negative U), and there the charge 0 lies 0.15 eV higher.", "Counting from the valence-band top, the study from r²SCAN's energies, in the same gap, has (+1/0) at 3.07 eV; (0/−1) unsettled at 4.27 eV. That study's energy at a charge of 0 isn't plain r²SCAN's, whose self-interaction tends to spread a carrier. The trapped electron's energy is taken from its orbital, as calculated in the same structure without that carrier.", "At a charge of +1, it has 1 O at 1.02 Å, and one O atom has moved 0.9 Å towards it. At a charge of −1, it has 1 Bi at 1.96 Å and 2 Mo at 2.40 to 2.44 Å.", "With self-interaction taken out, the study in r²SCAN traps an electron 1.80 eV from the conduction-band bottom, at a charge of 0. Methods can differ by half an eV or more on such a carrier, even on one structure.", "The remaining notes are on the crystal's structure and ground state.", "The ground state's band edges weren't searched for again with spin–orbit coupling, so its gap with that may be too wide.", "Without spin–orbit coupling, a wide gap in r²SCAN of an oxide of Bi is typically within about 10% of the measured edge of absorption."], "on_the_method": {"known_error": "This sort of defect wasn't checked systematically, but donors' levels deeper than 0.1 eV were 0.3 eV from measured ones on average, and anion vacancies' 0.5 eV."}}, "run_times": {"this_property": ["Our DFT code, r²SCAN single point (52 atoms, 10 k-points): 12 s on 16 vCPUs (AMD EPYC).", "Our DFT code, HSE06 single point with band energies (52 atoms, 6 k-points, bands at 1 k-point): 6.3 min on 32 vCPUs (Intel Xeon).", "Our DFT code, r²SCAN single point with band energies (52 atoms, 20 k-points, bands at 4 k-points): 53 s on 16 vCPUs (Intel Xeon).", "Our DFT code, r²SCAN DFPT Γ-point phonons, permittivity and Born charges with their ground state (52 atoms, 10 k-points, further k-points of its own for the field's response): 4.5 min on 16 vCPUs (AMD EPYC).", "pydefect, finite-size charge corrections, 19 runs: 2 to 5 s each on 4 vCPUs, summing to 56 s.", "Its runs, timed or not, include those on the perfect crystal, and the semilocal search for the defect's structures."]}}